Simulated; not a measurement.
{"material": "amorphous Hf₅₉Ta₃₁Sc₁₀ oxide", "family": "amorphous high-κ oxides", "design": {"base": "Hf", "second": "Sc", "second_percent": 10, "third": "Ta", "third_percent": 31, "fourth": null, "fourth_percent": 0, "nitrogen": 0}, "nominal_atomic_percent": {"Hf": 19.0, "O": 67.79, "Sc": 3.22, "Ta": 9.98}, "method": "One cell of this glass, which learned potentials quenched from the melt and DFT then relaxed. One cell's values scatter about the glass's. Springs kept the hot anions from pairing. So fast a quench leaves more disorder than a real glass has, and the composition may really crystallise or unmix. VASP then calculated the cells in r²SCAN+rVV10 at one k-point, without spin. A cell counts as relaxed if no force is over 0.15 eV/Å. A learned potential proposes how the ions follow a strain or a field, and directions in which it slides are pinned. That can leave one cell's modulus a fifth too high. The moduli are Voigt's averages, an upper bound. Neighbours are counted within 1.32 times the cation's usual distance to its three nearest anions, and their means are over the cations. The mean bond length averages each kind of bond's median. The formation energy is from the elements' crystals and molecules, whose runs had their own cutoff and k-meshes, with no correction. The electrons' responses are plain r²SCAN's. The spectrum is of independent electrons on a finer mesh, with the empty bands raised by HSE06's shift. Tauc's line is fitted where α is 30,000 to 200,000 per cm, and no gap is given where it ends well below the cells' lowest transitions. The index is at 633 nm, from ε∞ in a finite field, with that spectrum's dispersion.", "check_against_measurements": {"summary": "Against measurements on dense films and bulk glasses of oxides and oxynitrides, this method's mean error, and its root-mean-square error in a change, were: density 1% low and 5% (45 cases); Young's modulus 18% low and 21% (29 cases); index 1% high and 3% (34 cases); dielectric constant κ 3% low and 37% (76 cases); Tauc gap 13% low and 23% (31 cases, and 1 with no value). Over amorphous materials of all sorts, they were 1% high and 2% for 50 bond lengths, and 1% high and 13% for 53 coordination numbers. No formation energy or thermal conductivity was compared.", "properties": {"density": {"bar": "met", "least_change_taken_as_resolved": "12%"}, "Young's modulus": {"bar": "missed, with an error in a change of 21% (23% among films), against a bar of 11% and 64% for predicting no change", "least_change_taken_as_resolved": "26%"}, "refractive index": {"bar": "missed, with an error in a change of 4.1% among films, against a bar of 3.5% and 19% for predicting no change", "least_change_taken_as_resolved": "7%"}, "dielectric constant κ": {"bar": "missed, with an error in a change of 37% (45% among films), against a bar of 15% and 90% for predicting no change", "least_change_taken_as_resolved": "57%"}, "Tauc gap": {"bar": "missed, with an error in a change of 23%, against a bar of 9% and 39% for predicting no change", "least_change_taken_as_resolved": "26%"}, "mean bond length": {"bar": "missed, with an error in a change of 2.7% among films, against a bar of 2% and 22% for predicting no change", "least_change_taken_as_resolved": "4%"}, "mean coordination number": {"bar": "missed, with an error in a change of 13% (15% among films), against a bar of 10% and 69% for predicting no change", "least_change_taken_as_resolved": "17%"}}}, "atoms_in_the_cell": {"Hf": 19, "O": 69, "Sc": 4, "Ta": 10}, "density_g_per_cm3": 8.296, "youngs_modulus_gpa": 135.134, "mean_coordination": 6.333, "mean_bond_length_angstrom": 2.086, "formation_energy_ev_per_atom": -3.499, "bulk_modulus_gpa": 118.076, "shear_modulus_gpa": 51.607, "failures": [], "structure_from_the_learned_potential": {"cubic_cell_side_angstrom": 10.989, "positions_angstrom": {"Hf": [[9.779, 2.696, 0.784], [8.227, 8.839, 6.182], [7.731, 6.88, 8.712], [4.973, 1.659, 8.917], [0.653, 10.567, 1.02], [0.021, 5.111, 9.714], [3.28, 9.366, 5.671], [3.897, 9.675, 0.744], [5.462, 8.654, 3.384], [7.633, 6.304, 3.703], [8.687, 5.569, 0.583], [7.982, 2.784, 8.755], [5.335, 4.725, 9.628], [2.971, 0.904, 2.953], [4.811, 8.163, 8.337], [3.635, 6.044, 5.311], [2.24, 10.293, 8.674], [0.407, 7.353, 4.216], [3.454, 2.259, 5.712]], "O": [[3.582, 5.125, 3.548], [5.976, 6.78, 2.679], [4.649, 6.649, 9.723], [1.621, 6.245, 5.281], [10.811, 4.679, 7.739], [7.176, 1.08, 3.681], [8.044, 4.721, 2.295], [0.796, 6.917, 2.34], [0.65, 10.452, 9.955], [4.371, 4.175, 6.057], [10.738, 3.218, 5.657], [9.076, 3.838, 10.103], [8.157, 4.252, 7.292], [7.602, 10.6, 1.093], [3.89, 7.835, 4.32], [6.624, 2.682, 5.42], [2.667, 0.359, 0.864], [9.876, 2.692, 2.948], [0.7, 0.625, 7.588], [1.578, 9.194, 7.108], [7.116, 5.565, 10.315], [6.407, 2.869, 10.388], [0.424, 1.667, 0.598], [8.786, 6.936, 6.952], [6.002, 5.971, 5.195], [7.924, 4.499, 4.774], [2.521, 5.067, 1.064], [3.888, 10.104, 2.795], [4.015, 9.897, 7.52], [2.025, 2.581, 4.128], [1.849, 8.952, 0.98], [3.041, 1.036, 9.17], [2.522, 0.293, 5.385], [4.519, 1.504, 4.149], [5.22, 0.435, 10.834], [0.878, 3.167, 9.449], [9.78, 9.814, 7.254], [5.165, 5.005, 0.718], [3.343, 2.543, 1.665], [6.95, 0.917, 8.987], [7.014, 8.078, 10.297], [3.545, 9.129, 9.794], [7.513, 10.766, 6.131], [5.736, 9.003, 1.401], [0.933, 0.57, 2.916], [6.156, 5.786, 7.879], [2.123, 2.866, 7.03], [6.748, 8.428, 7.672], [3.778, 7.514, 1.146], [7.333, 8.292, 4.38], [3.809, 7.411, 6.849], [10.041, 9.47, 1.394], [3.906, 3.28, 9.785], [7.822, 2.26, 1.504], [4.897, 1.315, 6.824], [10.053, 8.798, 5.097], [9.07, 9.481, 9.841], [9.493, 6.474, 9.82], [9.676, 6.292, 4.389], [1.413, 9.11, 4.64], [10.456, 0.626, 5.105], [5.985, 3.324, 8.057], [10.553, 4.666, 0.75], [8.929, 1.318, 10.399], [1.289, 6.576, 10.175], [9.573, 1.91, 7.919], [8.367, 7.289, 1.552], [5.209, 10.008, 5.014], [5.733, 3.519, 2.915]], "Sc": [[9.953, 0.03, 8.88], [9.601, 5.102, 6.094], [5.722, 7.041, 0.616], [2.361, 2.2, 10.724]], "Ta": [[0.38, 2.718, 7.592], [8.407, 9.035, 0.49], [6.168, 0.709, 5.285], [4.013, 4.282, 1.993], [0.253, 10.1, 5.983], [1.983, 6.934, 0.9], [6.395, 4.469, 6.303], [7.388, 3.001, 3.376], [7.016, 1.107, 0.067], [0.174, 2.044, 4.135]]}}, "structure_relaxed_by_dft": {"cubic_cell_side_angstrom": 10.908, "positions_angstrom": {"Hf": [[9.776, 2.865, 0.889], [8.113, 8.748, 6.101], [7.695, 6.551, 8.418], [5.053, 1.528, 8.882], [0.567, 10.564, 0.97], [0.109, 5.142, 9.653], [3.223, 9.26, 5.667], [3.985, 9.733, 0.62], [5.343, 8.539, 3.316], [7.643, 6.248, 3.555], [8.55, 5.697, 0.411], [7.864, 3.012, 8.809], [5.204, 4.67, 9.493], [2.973, 0.938, 2.874], [4.733, 8.001, 8.219], [3.53, 5.946, 5.23], [2.123, 10.174, 8.689], [0.388, 7.314, 4.156], [3.39, 2.166, 5.725]], "O": [[3.511, 5.063, 3.454], [5.876, 6.649, 2.629], [4.607, 6.622, 9.745], [1.519, 6.138, 5.233], [10.736, 4.657, 7.669], [7.221, 1.083, 3.724], [8.021, 4.678, 2.114], [0.91, 6.9, 2.309], [0.432, 10.45, 9.848], [4.272, 4.108, 5.964], [10.687, 3.142, 5.648], [9.213, 3.845, 10.088], [8.012, 4.491, 7.281], [7.467, 10.655, 1.561], [3.774, 7.759, 4.251], [6.569, 2.663, 5.407], [2.671, 0.4, 0.796], [9.785, 2.762, 3.039], [0.572, 0.639, 7.514], [1.516, 9.1, 7.116], [7.194, 5.008, 9.771], [6.364, 2.587, 10.353], [0.516, 1.818, 0.756], [8.736, 6.867, 6.735], [5.893, 5.906, 5.091], [7.894, 4.45, 4.679], [2.768, 5.195, 0.894], [4.018, 10.105, 2.642], [3.985, 9.769, 7.501], [2.033, 2.533, 4.11], [1.804, 8.999, 0.907], [3.057, 0.948, 9.097], [2.448, 0.275, 5.443], [4.493, 1.452, 4.13], [5.344, 0.175, 10.569], [0.923, 3.186, 9.41], [9.628, 9.663, 7.293], [5.389, 4.907, 0.647], [3.34, 2.583, 1.644], [7.161, 0.992, 8.786], [7.369, 7.393, 10.514], [3.438, 8.954, 9.724], [7.411, 10.641, 6.135], [5.955, 8.859, 1.259], [0.953, 0.511, 2.918], [5.802, 5.804, 7.722], [2.136, 2.85, 7.05], [6.729, 8.275, 7.744], [3.819, 7.695, 1.307], [7.209, 8.206, 4.305], [3.651, 7.333, 6.748], [9.849, 9.491, 1.333], [3.914, 3.16, 9.73], [7.845, 2.24, 1.483], [4.893, 1.249, 6.791], [9.914, 8.747, 5.043], [8.137, 9.947, 10.109], [9.466, 6.399, 9.531], [9.64, 6.204, 4.3], [1.368, 9.047, 4.654], [10.304, 0.579, 5.058], [5.903, 3.309, 8.0], [10.495, 4.91, 0.767], [9.095, 1.364, 10.475], [1.322, 6.675, 10.063], [9.43, 2.054, 7.924], [8.462, 7.237, 1.832], [5.127, 9.88, 4.955], [5.731, 3.489, 2.895]], "Sc": [[9.545, 0.152, 8.782], [9.584, 5.033, 5.972], [5.57, 6.94, 0.631], [2.356, 2.2, 10.616]], "Ta": [[0.366, 2.718, 7.58], [8.07, 9.002, 0.837], [6.105, 0.688, 5.241], [4.129, 4.265, 1.94], [0.187, 10.015, 6.008], [2.048, 7.02, 0.859], [6.267, 4.424, 6.191], [7.428, 2.959, 3.301], [7.237, 0.885, 0.033], [0.183, 1.975, 4.119]]}}, "run_times": ["melt and quench on the learned potential PET-MAD-S 1.6 (with VASP's single points, to correct its pressure), 6 runs (96 to 103 atoms): 5,163 to 9,112 s each on 4 vCPUs (AMD EPYC, Intel Xeon).", "r²SCAN+rVV10 relaxation in VASP, 6 runs (96 to 103 atoms): 646 to 1,947 s each on 16 vCPUs (AMD EPYC, Intel Xeon).", "r²SCAN response to a field in VASP, 4 runs (97 to 103 atoms): 1,256 to 3,378 s each on 16 vCPUs (AMD EPYC, Intel Xeon).", "r²SCAN+rVV10 force constants in VASP, 4 runs (97 to 103 atoms): 620 to 742 s each on 16 vCPUs (AMD EPYC, Intel Xeon).", "r²SCAN+rVV10 elastic constants in VASP, 6 runs (96 to 103 atoms): 1,022 to 1,781 s each on 16 vCPUs (AMD EPYC, Intel Xeon).", "HSE06 levels in VASP, 4 runs (97 to 103 atoms): 222 to 370 s each on 16 vCPUs (AMD EPYC, Intel Xeon).", "r²SCAN optical spectrum in VASP, 4 runs (97 to 103 atoms): 426 to 1,022 s each on 16 vCPUs (AMD EPYC, Intel Xeon)."]}